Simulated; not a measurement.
{"formula": "SrSb2B4O12", "space_group": "C2/c", "property": "band gap under pressure", "method": {"name": "r²SCAN, from cells of slightly less and more volume with the shape and atoms relaxed, at 0 K", "program": "dft", "known_error": "In our tests of r²SCAN on nine mostly stiff crystals without moments, the gap's dE/d ln V was on average 1.0 eV from the measured one and its dE/dP 7 meV per GPa, though a soft crystal's error per GPa can be many times that."}, "notes": ["The slopes leave out spin–orbit coupling, which can change them.", "The remaining notes are on the crystal's structure and ground state.", "The gap in r²SCAN is typically 20 to 30% too narrow, by our tests."], "caution": "Some of these results are doubtful; see the notes after them.", "structure": {"cell": {"a": 6.787, "b": 11.693, "c": 11.272, "beta": 100.93}, "sites": [["Sr", "4e", 0, 0.5351, 0.25], ["Sb", "4c", 0.25, 0.25, 0], ["Sb", "4e", 0, 0.1944, 0.25], ["B", "8f", 0.1222, 0.0248, 0.8916], ["B", "8f", 0.1527, 0.1672, 0.6164], ["O", "8f", 0.0361, 0.2581, 0.576], ["O", "8f", 0.0773, 0.0569, 0.6206], ["O", "8f", 0.1468, 0.325, 0.3387], ["O", "8f", 0.1712, 0.0786, 0.3499], ["O", "8f", 0.2063, 0.1815, 0.1514], ["O", "8f", 0.2201, 0.4063, 0.0626]], "relaxed_in": "r²SCAN", "starting_structure": "a guess, made by putting other elements into another crystal's structure, and relaxing or resizing it with learned potentials"}, "values": {"gap_slope_with_pressure_meV_per_GPa": 78.8, "gap_slope_with_log_volume_eV": -6.23, "least_direct_gap_slope_with_log_volume_eV": null, "hydrostatic_bulk_modulus_GPa": 79.2}, "ground_state": {"method": "r²SCAN", "program": "dft", "energy_above_hull_meV_per_atom": 0, "band_gap_eV": 4.29, "band_gap_with_spin_orbit_eV": 4.3, "magnetic_order": "none"}, "notes_on_the_results": {"notes": ["With 2% less and more volume (steps of 0.02 in ln V), and the shape and atoms relaxed, the pressure changes by +1.63 and −1.53 GPa, which is a bulk modulus of 79.2 GPa. Each 1% of volume changes a by −0.01%, b by 0.22% and c by 0.70%, and the angles too.", "The r²SCAN gap changes by +119 meV when squeezed and by −131 meV when stretched, so dE/d ln V is −6.23 eV and dE/dP is 78.8 meV per GPa.", "The least direct gap changes by +119 meV when squeezed and by −138 meV when stretched. Those make no single slope. The squeezed side alone gives a dE/d ln V of −5.95 eV and the stretched side −6.90, and neither counts as a result."]}, "run_times": {"this_property": ["r²SCAN relaxation in a fixed cell, 9 runs (38 atoms, 108 k-points): from 20 s (3 steps) to 70 s (6 steps) on 16 vCPUs (AMD EPYC), summing to 6.7 min.", "r²SCAN single point with band energies, 3 runs (38 atoms, 24 k-points, bands at 51 k-points): 10 to 16 s each on 16 vCPUs (AMD EPYC), summing to 41 s.", "Together these used 2.0 vCPU-hours."]}}